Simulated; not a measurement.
{"step": "AlH(CH3)2I* → Al(CH3)2I* + H*", "face": "η₂-CuAl(001)", "about": "Part of a network of reactions for the thermal atomic layer deposition of CuAl on itself. The slab was cut from the crystal at rev-vdW-DF2's lattice (a = 12.064, b = 4.085, c = 6.914 Å), and is 11.3 Å thick, with its lowest 70% of atoms held and Al and Cu outermost. That cell is monoclinic, with β = 124.9°. In rev-vdW-DF2 it had the lowest surface energy of 43 endings of 6 low-index faces that aren't polar, each in its smallest cell, at chemical potentials midway between those of the film's equilibria with its two neighbouring solids. In rev-vdW-DF2's tests of this slab with Cl, CO and an adatom, a finer k-mesh than the energies' moved an energy of adsorption by up to 0.02 eV (1.6%), a wider cell (where the site was the same) by 0.01 eV (1.1%), and more held layers by 0.05 eV (3.6%), where the percentages are of those energies' mean size. The film is taken to be this form of the crystal, though it may grow in another, or be amorphous.", "method": "Plane-wave PAW DFT in our DFT code. rev-vdW-DF2 made the structures and vibrations, from starts that learned potentials proposed, and r²SCAN+rVV10, optB88-vdW and RPBE are single points on those structures. optB88-vdW is close kin to rev-vdW-DF2, so their agreement shows little, and RPBE has no dispersion, so it binds large fragments too weakly. A star marks what is adsorbed. Each fragment is alone in its cell on a clean face, where a film that grows is crowded and rough. Energies are electronic, with no zero-point energy unless they say so. The slab is Al60Cu55, with its lowest 80 atoms held, in a cell of 1.23 nm² by 30 Å, with a dipole correction. Its k-mesh is 2×2 shifted for structures and 3×3 shifted for energies, which are extrapolated from a Gaussian smearing of 0.2 eV. Each energy had a search for lower electronic states. rev-vdW-DF2's also tested for a magnet, and the other methods have spin only where it found one. Wavenumbers are with the slab held still, so by the reduced mass the stretch of a bond to one of its atoms is too low, by up to about half where that atom is much the lighter. Reactants and products are each at their lowest found, and apart, from runs that aren't among those timed here. Atoms count as bonded within 1.22 times the sum of their covalent radii plus 0.1 Å, and hollows of different stacking aren't told apart.", "search": "The learned potential PET-MAD began 18 scans and 40 guesses with the bonds half made, and refined the lowest, which it also tried at 24 other places. Another learned potential climbed from 32 copies of the lowest tops. DFT tried 4 of the lowest paths, and a lower one may exist. Moves between sites and conformers are taken to be faster than the step. One calculator jumped between all these structures, which is the likely cause of any warning on its trajectory's energy.", "known_errors": ["Against 15 barriers of small molecules on Ru, Rh, Ir and NiAl, derived from measurements (three are those of functionals that match molecular beams, one of them RPBE), the mean absolute error was 0.41 eV (46% of the mean size) in rev-vdW-DF2, 0.50 (55%) in r²SCAN+rVV10, 0.35 (39%) in optB88-vdW and 0.16 (18%) in RPBE. On average rev-vdW-DF2 put the 7 from the gas 0.56 eV (77%) too low, the 5 splittings on the surface 0.29 eV (31%) too low and the 3 recombinations 0.28 eV (22%) too high. In rev-vdW-DF2, 29 differences between them of over 0.2 eV (0.87 on average) were 58% off, and 86% had the right sign. So rev-vdW-DF2 missed our pass mark (0.2 eV and 25%, with differences under 50% off and 85% right in sign). RPBE met it. Trends between faces are barely tested. No measured case had a halogen, a precursor or a large ligand, or was on Mo or a silicide.", "In all 26 whole reactions that were checked against tabulated enthalpies (of metal halides, carbonyls and RuO₄), all four methods put the way from the gaseous precursor to the film too far uphill, by a mean 1.6 to 1.9 eV a molecule (47% to 57% of the mean size). Their spread doesn't show this error, and how it's shared among the steps is unknown.", "A random 162 steps were searched again on PET-MAD alone, about three times as hard and from another seed. In rev-vdW-DF2 its top was over 0.1 eV lower (about 14% of a typical barrier) in 24, and that much higher in 11. Only 10 of the lower ones were converged saddles that lead to the products, and those were at most 0.5 eV lower.", "As a test of the program alone, VASP made r²SCAN+rVV10 single points on the same structures for 1099 steps of smaller fragments without spin. Its barriers differed from our DFT code's by a mean 0.004 eV (0.6% of their mean size), and by at most 0.03."], "outcome": "The top is a saddle that was converged on DFT's forces, with a negative curvature along its mode. DFT relaxations from its two sides gave the structures before and after it. Those could stop at 0.05 eV/Å, so either may be a shelf and no true minimum.", "top_above_the_reactants_eV": {"r²SCAN+rVV10": 0.65, "optB88-vdW": 0.98, "RPBE": 0.96}, "reaction_energy_eV": {"rev-vdW-DF2": -0.04, "r²SCAN+rVV10": -0.06, "optB88-vdW": 0.01, "RPBE": 0.14, "range": "0.20 eV, of values near zero (0.07 eV without RPBE)", "signs": "differ, but only by RPBE's"}, "rates": {"about": "By transition-state theory, at kT/h over the highest in free energy of the top and the two sides, with no tunnelling, diffusion or count of equivalent paths. Where two fragments meet, a constant is per site, and is to be multiplied by both coverages. The adsorbate's atoms vibrate harmonically on a rigid slab, with imaginary modes and those under 50 cm⁻¹ raised to that, which understates the entropy of what is loosely bound.", "°C": [200, 300, 400], "forward": {"rev-vdW-DF2_zero_point_change_to_the_top_eV": -0.06, "rev-vdW-DF2_prefactor_over_the_top_at_300_°C_per_s": "7.9e+11", "log10_rate_constant_per_s": {"rev-vdW-DF2": [4.0, 5.4, 6.4], "r²SCAN+rVV10": [5.6, 6.7, 7.5], "optB88-vdW": [2.1, 3.8, 5.1], "RPBE": [2.3, 4.0, 5.2], "range": [3.5, 2.9, 2.4], "range_without_RPBE": [3.5, 2.9, 2.4]}}, "backward": {"rev-vdW-DF2_zero_point_change_to_the_top_eV": -0.04, "rev-vdW-DF2_prefactor_over_the_top_at_300_°C_per_s": "6.8e+12", "log10_rate_constant_per_s": {"rev-vdW-DF2": [4.2, 5.8, 6.9], "r²SCAN+rVV10": [5.7, 7.0, 7.9], "optB88-vdW": [2.9, 4.7, 5.9], "RPBE": [4.5, 6.0, 7.0], "range": [2.8, 2.3, 2.0], "range_without_RPBE": [2.8, 2.3, 2.0]}}}, "in_rev-vdW-DF2": {"apart": {"AlH(CH3)2I*": "H to 1 Al; I to 1 Al", "Al(CH3)2I*": "Al to 1 Al and 1 Cu; C to 1 Al; I to 1 Al", "H*": "H to 1 Al"}, "along_the_path": {"before": {"eV_against_the_top_on_the_structures_mesh": -0.42, "parting_Al1–H10_Å": 1.75, "bonded": "Al to 1 Al and 1 Cu; C to 1 Al; H to 1 Cu; I to 1 Al"}, "top": {"eV_against_the_top_on_the_structures_mesh": 0.0, "parting_Al1–H10_Å": 2.81, "bonded": "Al to 1 Al and 1 Cu; C to 1 Al; H to 1 Al and 1 Cu; I to 1 Al"}, "after": {"eV_against_the_top_on_the_structures_mesh": 0.0, "parting_Al1–H10_Å": 2.91, "bonded": "Al to 1 Al and 1 Cu; C to 1 Al; H to 1 Al and 2 Cu; I to 1 Al"}}, "at_the_top": {"bonds_to_the_slab_Å": {"Al1–Cu(s)": [2.4], "Al1–Al(s)": [2.71], "C6–Al(s)": [2.21], "H10–Cu(s)": [1.62], "H10–Al(s)": [1.93], "I11–Al(s)": [2.81]}, "own_bonds_Å": {"Al1–C2": 1.96, "Al1–C6": 2.15, "Al1–I11": 2.73}, "bader_charge_e": -0.7, "bader_charges_e": {"Al1": 2.03, "C2": -0.7, "C6": -0.92, "I11": -0.75}, "work_function_eV": {"clean": 4.09, "with_it": 4.02}, "d_band_centre_of_the_bonded_atoms_when_clean_eV": -3.45, "largest_move_of_a_slab_atom_Å": 0.25, "wavenumbers_cm-1": "252i 27 45 78 82 108 133 143 158 185 197 240 281 408 507 553 611 636 653 679 1173 1194 1339 1372 1381 1398 1402 2883 2929 2937 3001 3013 3017", "structure_Å": "Al1 0.00 0.00 2.22; C2 -0.80 -0.90 3.76; H3 -0.65 -0.34 4.70; H4 -1.88 -1.03 3.61; H5 -0.36 -1.91 3.90; C6 -0.81 1.99 2.34; H7 -0.01 2.07 3.10; H8 -1.77 1.90 2.85; H9 -0.76 3.00 1.88; H10 -1.14 -1.97 0.57; I11 2.65 0.37 2.78; Cu(s) -0.09 -0.89 -0.01; Al(s) -1.11 1.45 0.22; Al(s) -2.56 -0.95 -0.23; Al(s) 2.41 -0.67 0.18"}}, "run_times": ["a search for a fragment's poses with the learned potential PET-MAD (126 atoms): 862 s on 16 vCPUs (AMD EPYC).", "a search for a step's saddles with the learned potential PET-MAD (126 atoms): 1,534 s on 16 vCPUs (Intel Xeon).", "rev-vdW-DF2 search for a saddle and its ends in our DFT code, with the learned potential PET-MAD choosing the steps, 2 runs (126 atoms): 920 to 1,994 s each on 16 vCPUs (AMD EPYC).", "rev-vdW-DF2 relaxation of a slab in our DFT code (115 atoms): 109 s on 16 vCPUs (Intel Xeon).", "rev-vdW-DF2 single point on a slab in our DFT code, with a search for lower electronic states, 3 runs (115 to 126 atoms): 36 to 521 s each on 16 vCPUs (AMD EPYC).", "r²SCAN+rVV10 single point on a slab in our DFT code, with a search for lower electronic states, 2 runs (115 to 126 atoms): 228 to 409 s each on 16 vCPUs (AMD EPYC, Intel Xeon).", "optB88-vdW single point on a slab in our DFT code, with a search for lower electronic states, 2 runs (115 to 126 atoms): 98 to 135 s each on 16 vCPUs (Intel Xeon).", "RPBE single point on a slab in our DFT code, with a search for lower electronic states, 2 runs (115 to 126 atoms): 51 to 85 s each on 16 vCPUs (AMD EPYC).", "searches for saddles and their ends with a learned potential, and not DFT (126 atoms): 36 s on one shared H100.", "rev-vdW-DF2 force constants of an adsorbate by finite differences in our DFT code, 2 runs (126 atoms): 1,194 to 1,759 s each on 16 vCPUs (Intel Xeon)."]}